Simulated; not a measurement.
{"material": "Hf0.5Zr0.5O2 with Ce on 12.5% of the cation sites, as a (111) film at -2% biaxial strain", "wanted": "its permittivity, stiffness and piezoelectric constants", "series": ["Hf0.5Zr0.5O2 with n Ce on cation sites, in a cell of 32 formula units, as a (111) film at -2% strain: the number n changes", "Hf0.5Zr0.5O2 with 4 X on cation sites, in a cell of 32 formula units, as a (111) film at -2% strain: the element X changes", "Hf0.5Zr0.5O2 with 4 Ce on cation sites, in a cell of 32 formula units, as a (111) film: the strain changes", "Fluorite oxides with 4 Ce on cation sites, in a cell of 32 formula units, as a (111) film at -2% strain: the host changes"], "method": "Plane-wave PAW DFT in our DFT code, at 0 K, in a neutral periodic cell of 32 formula units, Hf14Zr14Ce4O64, with a smooth cutoff centred at 570 eV (510 in HSE06). Structures were searched with the learned potential PET-MAD, and relaxed on the forces of r²SCAN+rVV10. The cations are in one fixed quasi-random arrangement. The search for the tetragonal phase leans against forms in which Hf and Zr lose their eighth bond, so such a form can lie lower. The film is a bulk cell with no surfaces, whose plane is held at this strain from the same composition's stress-free polar phase (positive is tensile). It can stretch and shear out of that plane. The other phases are clamped to that plane, each in the lowest of the orientations that fit it best. One that wasn't found may last in an orientation that fits less well. Values in r²SCAN, PBEsol and LDA are each relaxed again in that functional, on its own lattice. Gaps are between the last filled and the first empty level on four k-points that include Γ, after a search for lower electronic states, and HSE06's are on the r²SCAN+rVV10 structures. Optical permittivities and Born charges are by perturbation theory, on k-points that our DFT code refines. The ions' harmonic response, the stiffness and the Berry phases are by finite differences on the k-point (¼, ¼, ¼).", "definitions": "Permittivities are relative and at fixed strain, stiffnesses are at fixed field, and piezoelectric constants are the proper ones. All are those of one domain, with no part from moving walls, hopping defects or a change of phase. Axes 1, 2 and 3 are x, y and z, which lie along or near each cell's a, b and c. In the polar phase a is the long axis, and c points along the polarisation as counted from the fluorite structure. The tetragonal phase has a cell like the fluorite's, and its fourfold axis is that of its largest shift, which is usually a. d33f is along the normal of the film, with the plane across it clamped. A mean is a third of the trace. Stiffnesses are the slopes of the stress in the strained state, and C13 is that of σ3. The effective polar frequency is that at which one vibration with all the Born charges' strength would give the ions' part of the permittivity. The shifts are means along axis 3, for a field or a strain along it, and linearity is tested only there. Coordinations are Hoppe's effective ones.", "known_errors": ["Mean errors of r²SCAN+rVV10 against measurements at room temperature, with marks that were set beforehand: monoclinic and polar fluorites' static permittivity, 17% on 4 values (mark 25%); bulk yttria-stabilised zirconia's static permittivity, 21% on 4 values (mark 20%) and 44% on 1 change with doping, which misses; doped tetragonal and cubic films' static permittivity, 41% on 6 values (mark 25%), which misses; yttria-stabilised zirconia's optical permittivity, 9% on 1 value (mark 10%).", "For HfO2 and its alloys alone, the sizes were off by these amounts: static permittivity −31 to +145% (8 values).", "For ZrO2 and its alloys alone, the sizes were off by these amounts: static permittivity −11 to +27% (6 values); optical permittivity +9% (1 value).", "Laboratories differ by up to about half on these permittivities. Stiffnesses, piezoelectric constants, strained films and uncompensated vacancies weren't checked against measurements.", "Against denser k-meshes, in one or two doped cells, the semilocal permittivities, stiffnesses and e33 moved by 0.2% at most, and the shears' e by under 2%, but the one k-point splits tetragonal HfO2's two equal principal values by up to 6%.", "In 16 polar cells VASP, along our DFT code's patterns of shifts, differed on average by 2.9% in the ions' part of ε33, 3.7% in e33 and 0.6% in C33.", "In 3 doped hafnias, the standard deviation between two or three quasi-random arrangements was 0 to 2% in the monoclinic phase's mean static permittivity, 1 to 5% in the polar one's, 18 to 39% in the tetragonal one's and 7 to 43% in e33.", "In 5 doped zirconias, the standard deviation between two or three quasi-random arrangements was 0 to 1% in the monoclinic phase's mean static permittivity, 1 to 10% in the polar one's, 2 to 7% in the tetragonal one's and 3 to 32% in e33."], "doubts": ["Some of these results are doubtful; see the notes after them."], "phases": {"polar orthorhombic (Pca2₁)": {"mean_static_permittivity": {"r²SCAN+rVV10": 24.8, "r²SCAN": 25.6, "PBEsol": 26.5, "LDA": 25.4}, "static_permittivity_normal_to_the_film": {"r²SCAN+rVV10": 26.1, "r²SCAN": 27.1, "PBEsol": 27.7, "LDA": 26.1}, "static_permittivity_11_22_33": {"r²SCAN+rVV10": [21.2, 25.5, 27.8], "r²SCAN": [21.7, 26.4, 28.5], "PBEsol": [22.5, 27.5, 29.4], "LDA": [21.4, 26.2, 28.6]}, "mean_optical_permittivity": {"r²SCAN+rVV10": 5.17, "r²SCAN": 5.15, "PBEsol": 5.67, "LDA": 5.67}, "e33_C_per_m2": {"r²SCAN+rVV10": -2.04, "r²SCAN": -1.76, "PBEsol": -1.9, "LDA": -2.2}, "e31_C_per_m2": {"r²SCAN+rVV10": -1.11, "r²SCAN": -1.32, "PBEsol": -0.97, "LDA": -0.64}, "e32_C_per_m2": {"r²SCAN+rVV10": -1.65, "r²SCAN": -1.6, "PBEsol": -1.53, "LDA": -1.5}, "e15_C_per_m2": {"r²SCAN+rVV10": -0.06, "r²SCAN": -0.11, "PBEsol": -0.04, "LDA": 0.05}, "e24_C_per_m2": {"r²SCAN+rVV10": 0.78, "r²SCAN": 0.78, "PBEsol": 0.84, "LDA": 0.91}, "d33f_pm_per_V": {"r²SCAN+rVV10": -4.09, "r²SCAN": -4.73, "PBEsol": -3.99, "LDA": -3.35}, "C11_C22_C33_GPa": {"r²SCAN+rVV10": [401, 403, 389], "r²SCAN": [382, 402, 396], "PBEsol": [385, 390, 381], "LDA": [417, 411, 394]}, "C23_C13_C12_GPa": {"r²SCAN+rVV10": [146, 142, 171], "r²SCAN": [146, 134, 161], "PBEsol": [145, 142, 167], "LDA": [156, 161, 186]}, "C44_C55_C66_GPa": {"r²SCAN+rVV10": [86, 88, 125], "r²SCAN": [83, 82, 119], "PBEsol": [79, 81, 117], "LDA": [82, 89, 125]}, "gap_eV": {"r²SCAN+rVV10": 2.39, "r²SCAN": 2.35, "PBEsol": 2.1, "LDA": 2.16, "HSE06": 3.98}, "lattice_constants_A": {"r²SCAN+rVV10": [5.235, 5.065, 5.104], "r²SCAN": [5.252, 5.077, 5.119], "PBEsol": [5.224, 5.06, 5.099], "LDA": [5.176, 5.024, 5.06]}, "what_explains_them_in_r²SCAN+rVV10": {"angles_deg": [88.2, 88.5, 88.6], "volume_per_cation_site_A3": 33.8, "density_g_per_cm3": 8.231, "by_element": {"Ce": {"coordination": 6.8, "bond_A": 2.26, "bader_charge_e": 2.41, "mean_born_charge_e": 5.56, "shift_against_O_pm_per_MV_per_cm": 1.21, "shift_against_O_pm_per_percent_of_strain": -2.01}, "Hf": {"coordination": 6.7, "bond_A": 2.123, "bader_charge_e": 2.73, "mean_born_charge_e": 5.31, "shift_against_O_pm_per_MV_per_cm": 0.88, "shift_against_O_pm_per_percent_of_strain": -1.31}, "Zr": {"coordination": 6.7, "bond_A": 2.136, "bader_charge_e": 2.69, "mean_born_charge_e": 5.4, "shift_against_O_pm_per_MV_per_cm": 0.92, "shift_against_O_pm_per_percent_of_strain": -1.31}, "O": {"coordination": 3.4, "bond_A": 2.14, "bader_charge_e": -1.33, "mean_born_charge_e": -2.69}}, "mean_stress_in_the_plane_GPa": -7.4, "anions'_mean_polar_shift_A": 0.271, "effective_polar_frequency_per_cm": 300, "ions'_part_of_the_permittivity_33": {"linear": 22.7, "between fields of ±1 MV/cm": 22.7}, "with_the_ions_clamped": {"e33_C_per_m2": 0.65, "C33_GPa": 448}, "ions'_part_of_e33_C_per_m2": {"linear": -2.68, "between strains of ±0.5%": -2.69}}}, "tetragonal (P4₂/nmc)": {"orientation": "It has its fourfold axis at about 55° to the film's normal.", "mean_static_permittivity": {"r²SCAN+rVV10": 41.5, "r²SCAN": 32.4, "PBEsol": 38.0, "LDA": 44.2}, "static_permittivity_normal_to_the_film": {"r²SCAN+rVV10": 52.0, "r²SCAN": 32.1, "PBEsol": 42.5, "LDA": 62.5}, "static_permittivity's_principal_values": {"r²SCAN+rVV10": [20.1, 37.2, 67.2], "r²SCAN": [19.1, 36.8, 41.3], "PBEsol": [21.1, 39.2, 53.6], "LDA": [23.9, 33.7, 75.0]}, "mean_optical_permittivity": {"r²SCAN+rVV10": 5.16, "r²SCAN": 5.08, "PBEsol": 5.64, "LDA": 5.76}, "gap_eV": {"r²SCAN+rVV10": 2.54, "r²SCAN": 2.42, "PBEsol": 2.23, "LDA": 2.39, "HSE06": 4.04}, "lattice_constants_A": {"r²SCAN+rVV10": [5.246, 5.115, 5.122], "r²SCAN": [5.3, 5.145, 5.155], "PBEsol": [5.24, 5.113, 5.122], "LDA": [5.125, 5.043, 5.056]}, "share_of_Hf_and_Zr_with_eight_bonds_of_those_that_vacancies_allow": {"r²SCAN+rVV10": 0.61, "r²SCAN": 0.25, "PBEsol": 0.54, "LDA": 1.0}, "what_explains_them_in_r²SCAN+rVV10": {"angles_deg": [87.5, 88.2, 88.0], "volume_per_cation_site_A3": 34.29, "density_g_per_cm3": 8.113, "by_element": {"Ce": {"coordination": 7.4, "bond_A": 2.292, "bader_charge_e": 2.41, "mean_born_charge_e": 5.41, "shift_against_O_pm_per_MV_per_cm": 2.0}, "Hf": {"coordination": 6.4, "bond_A": 2.127, "bader_charge_e": 2.73, "mean_born_charge_e": 5.3, "shift_against_O_pm_per_MV_per_cm": 1.73}, "Zr": {"coordination": 6.5, "bond_A": 2.147, "bader_charge_e": 2.69, "mean_born_charge_e": 5.43, "shift_against_O_pm_per_MV_per_cm": 2.54}, "O": {"coordination": 3.3, "bond_A": 2.153, "bader_charge_e": -1.34, "mean_born_charge_e": -2.69}}, "mean_stress_in_the_plane_GPa": -1.6, "anions'_mean_tetragonal_shift_along_a_b_c_A": [0.27, 0.0, 0.04], "effective_polar_frequency_per_cm": 217, "ions'_part_of_the_permittivity_33": {"linear": 48.2, "between fields of ±1 MV/cm": 48.7}}}, "monoclinic (P2₁/c)": {"not_found": "It relaxed to a structure nearer to the tetragonal phase. It ended 0.27 Å rms from the pure tetragonal phase, with 0 atoms over 0.7 Å from its sites, and 46% of the way to the monoclinic phase."}}, "changes": {"from": "Hf0.5Zr0.5O2 with Ce on 12.5% of the cation sites, as a (111) film at 0% biaxial strain", "the polar phase's static permittivity normal to the film": {"r²SCAN+rVV10": 0.5, "r²SCAN": 0.6, "PBEsol": 0.5, "LDA": 0.6, "methods_agree_on_the_sign": "yes"}, "the polar phase's e33, in C/m²": {"r²SCAN+rVV10": -0.47, "r²SCAN": -0.37, "PBEsol": -0.46, "LDA": -0.6, "methods_agree_on_the_sign": "yes"}, "the polar phase's d33 with its plane clamped, in pm/V": {"r²SCAN+rVV10": -1.58, "r²SCAN": -1.87, "PBEsol": -1.73, "LDA": -1.58, "methods_agree_on_the_sign": "yes"}, "the tetragonal phase's static permittivity normal to the film, with its fourfold axis at about 55° to the film's normal": {"r²SCAN+rVV10": 14.7, "r²SCAN": -7.5, "PBEsol": 3.8, "LDA": 18.7, "methods_agree_on_the_sign": "no", "note": "In at least one method the other case's tetragonal cell is far from its pure phase."}}, "r²SCAN+rVV10_structure_of_the_polar_phase": {"cell_A": [[10.468, 0.146, 0.165], [0.103, 10.128, 0.165], [0.103, 0.146, 10.206]], "fractional_positions": {"Ce": "0.9910 0.0018 0.9938; 0.7569 0.4984 0.7431; 0.4921 0.5006 0.4917; 0.5093 0.2470 0.2441", "Hf": "0.9865 0.9919 0.5012; 0.0169 0.7565 0.2516; 0.9880 0.4911 0.4957; 0.0166 0.2617 0.7483; 0.7352 0.7625 0.5020; 0.7354 0.2522 0.4979; 0.5169 0.7621 0.7598; 0.5157 0.7609 0.2503; 0.4862 0.4983 0.9994; 0.5130 0.2548 0.7505; 0.2639 0.9840 0.2533; 0.2333 0.7555 0.9992; 0.2300 0.7585 0.5023; 0.2347 0.2627 0.0012", "Zr": "0.0163 0.7555 0.7503; 0.9859 0.4921 0.0024; 0.0174 0.2572 0.2557; 0.7632 0.9909 0.7474; 0.7687 0.9853 0.2533; 0.7353 0.7626 0.0067; 0.7670 0.4887 0.2501; 0.7344 0.2613 0.9952; 0.4809 0.9906 0.9999; 0.4850 0.9874 0.5053; 0.2642 0.9891 0.7496; 0.2659 0.4884 0.7507; 0.2602 0.4933 0.2465; 0.2343 0.2572 0.5015", "O": "0.8654 0.8546 0.8726; 0.8833 0.8513 0.6232; 0.8713 0.8501 0.3770; 0.8802 0.8485 0.1296; 0.9349 0.5915 0.8246; 0.8258 0.5922 0.5550; 0.9335 0.5860 0.3134; 0.8170 0.5902 0.0713; 0.8746 0.3483 0.8764; 0.8870 0.3513 0.6187; 0.8693 0.3522 0.3761; 0.8845 0.3551 0.1265; 0.9280 0.0910 0.8013; 0.8161 0.0827 0.5628; 0.9369 0.0844 0.3192; 0.8129 0.0944 0.0770; 0.6159 0.8982 0.8774; 0.6326 0.8919 0.6284; 0.6184 0.8867 0.3786; 0.6312 0.8960 0.1299; 0.6777 0.6660 0.8397; 0.5868 0.6539 0.5996; 0.6718 0.6497 0.3368; 0.5663 0.6612 0.0762; 0.6073 0.3872 0.8753; 0.6331 0.3765 0.6225; 0.6275 0.3857 0.3701; 0.6356 0.3976 0.1182; 0.6841 0.1609 0.8140; 0.5639 0.1531 0.5695; 0.6865 0.1482 0.3284; 0.5682 0.1566 0.0537; 0.3674 0.8547 0.8786; 0.3839 0.8495 0.6285; 0.3667 0.8432 0.3777; 0.3823 0.8540 0.1263; 0.4340 0.5899 0.8210; 0.3174 0.5948 0.5759; 0.4269 0.5903 0.3008; 0.3165 0.5907 0.0654; 0.3664 0.3528 0.8727; 0.3782 0.3463 0.6261; 0.3590 0.3592 0.3731; 0.3786 0.3613 0.1156; 0.4276 0.0874 0.8181; 0.3153 0.0853 0.5713; 0.4308 0.0688 0.3235; 0.3192 0.0957 0.0803; 0.1220 0.8839 0.8687; 0.1327 0.8932 0.6231; 0.1166 0.8918 0.3752; 0.1398 0.8863 0.1289; 0.1834 0.6543 0.8252; 0.0677 0.6550 0.5732; 0.1790 0.6560 0.3292; 0.0673 0.6583 0.0745; 0.1180 0.3908 0.8739; 0.1326 0.3933 0.6245; 0.1157 0.3906 0.3738; 0.1338 0.3963 0.1241; 0.1736 0.1495 0.8342; 0.0668 0.1569 0.5717; 0.1866 0.1552 0.3241; 0.0719 0.1686 0.0798"}}, "notes_on_the_results": {"doubts": ["In r²SCAN+rVV10, r²SCAN and PBEsol the tetragonal cell has distorted with the cell's own period, and only 25 to 61% of the Hf and Zr that could have eight bonds keep them. That can halve its permittivity. The other methods are in a less distorted form."]}, "run_times": ["one phase's search with PET-MAD, and its r²SCAN+rVV10 relaxations in our DFT code, 3 runs (96 atoms): 217 to 258 s each on 4 vCPUs (AMD EPYC).", "one phase's search with PET-MAD, and its r²SCAN+rVV10 relaxations in our DFT code, 3 runs (96 atoms): 190 to 460 s each on 8 vCPUs (AMD EPYC, Intel Xeon).", "one phase's r²SCAN+rVV10 relaxations in our DFT code as a clamped film, with starts and steps from PET-MAD, 3 runs (96 atoms): 269 to 851 s each on 8 vCPUs (Intel Xeon).", "r²SCAN+rVV10 relaxations and responses to fields and strains, for 2 phases, in our DFT code (96 atoms): 2,823 s on 16 vCPUs (AMD EPYC).", "the phases relaxed again in r²SCAN, in our DFT code, with steps from PET-MAD (96 atoms): 503 s on 8 vCPUs (Intel Xeon).", "r²SCAN relaxations and responses to fields and strains, for 2 phases, in our DFT code (96 atoms): 4,317 s on 16 vCPUs (Intel Xeon).", "the phases relaxed again in PBEsol, in our DFT code, with steps from PET-MAD (96 atoms): 255 s on 8 vCPUs (Intel Xeon).", "PBEsol relaxations and responses to fields and strains, for 2 phases, in our DFT code (96 atoms): 1,158 s on 16 vCPUs (AMD EPYC).", "the phases relaxed again in LDA, in our DFT code, with steps from PET-MAD (96 atoms): 275 s on 8 vCPUs (Intel Xeon).", "LDA relaxations and responses to fields and strains, for 2 phases, in our DFT code (96 atoms): 1,827 s on 16 vCPUs (AMD EPYC).", "HSE06 single points in our DFT code, with a search for lower electronic states (96 atoms): 29 s on one H100."]}